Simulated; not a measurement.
{"formula": "ZnCrO4", "space_group": "P2_1/c", "property": "spin–orbit splittings at the band edges", "method": {"name": "r²SCAN with spin–orbit coupling", "program": "dft", "known_error": "In our tests on 11 semiconductors with no atom heavier than tellurium, r²SCAN's split-off energies were typically 5% under the measured ones (in Carrier and Wei, arXiv:cond-mat/0403409), while its gaps are usually too narrow, and its spin splittings have had only one test against measurement (Sakano et al., arXiv:1205.3005)."}, "notes": ["The bands, and so the gap, were made self-consistent with spin–orbit coupling, with no atom moved.", "The crystal has an inversion, which with time reversal keeps every level twofold, so no band's spins are split.", "Coordinates of k are in the reciprocal axes of the conventional cell.", "The remaining notes are on the crystal's structure and ground state.", "The gap in r²SCAN is typically 20 to 30% too narrow, by our tests."], "caution": "The crystal's structure or ground state is in some doubt; see the notes after the results.", "values": {"r²SCAN_gap_without_the_coupling_eV": 2.43, "r²SCAN_gap_with_the_coupling_eV": 2.42, "valence_top_at": "near k = (0.42, 0, 0.21)", "conduction_bottom_at": "zone-boundary point k = (0.5, 0, 0)", "valence_spin_splitting_meV": 0, "valence_spin_splitting_coefficient_α_eV_Å": 0, "conduction_spin_splitting_meV": 0, "conduction_spin_splitting_coefficient_α_eV_Å": 0}, "structure": {"cell": {"a": 5.138, "b": 8.171, "c": 8.073, "beta": 115.4}, "sites": [["Zn", "4e", 0.0924, 0.0385, 0.3368], ["Cr", "4e", 0.3485, 0.7001, 0.5825], ["O", "4e", 0.1378, 0.6326, 0.0316], ["O", "4e", 0.2272, 0.5806, 0.4043], ["O", "4e", 0.3325, 0.6056, 0.756], ["O", "4e", 0.3205, 0.2586, 0.8635]], "relaxed_in": "r²SCAN", "starting_structure": "a calculated one from the Alexandria database"}, "ground_state": {"method": "r²SCAN", "program": "dft", "energy_above_hull_meV_per_atom": 27, "magnetic_order": "none"}, "notes_on_the_results": {"notes": ["Without the coupling, neither edge is a threefold level that lies clear of the other bands, so no split-off energy is given.", "The remaining notes are on the crystal's structure and ground state.", "The crystal's relaxation moved far from the starting structure.", "The crystal lies 27 meV per atom above another structure of this formula, one from the Materials Project in space group Cmcm."]}, "run_times": {"this_property": ["r²SCAN+SOC single point with band energies (24 atoms, 36 k-points, with a search for the band edges over many further k-points): 25 s on 16 vCPUs (AMD EPYC)."]}}